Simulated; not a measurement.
{"material": "amorphous SiO₂/largely crystalline HfO₂ with an oxide layer of 75% P and 25% Ge", "family": "dipole layers between amorphous silica and largely crystalline hafnia", "design": {"dopant": "P", "codopant": "Ge", "share": 25}, "added_cations_1e14_per_cm2": {"Ge": 1.81, "P": 5.44}, "method": "Learned potentials made this structure. NEP89 quenched the two films, and PET-MAD relaxed them, and then, with every mass set to 25 u, melted the middle of the stack at 5000 K, held it at 3200 K for 4.5 ps, cooled it to 1400 K in 9 ps and then to 100 K, and relaxed it. r²SCAN at 500 eV (PAW, Γ point, dipole correction) then relaxed it for up to 12 steps, towards 0.12 eV/Å. Atoms tagged 0 stayed where the potentials put them, and those tagged 2 moved as one body. The undoped stacks' and crystalline oxides' values were calculated beforehand in the DFT code, with the same PAW files. A threshold shift is the vacuum step of a blank, which is the same stack with a layer of HfO₂, less this stack's. In trials with P alone, no chain of bonds joined the silica to the hafnia in 3 of 16 cells. The shift of such a cell is that of two separate faces with the oxide between them, and not of a bonded gate stack.", "check_against_measurements": "This method missed its check: for six elements, differences between mean shifts were 0.32 V off, where 0.25 was allowed and predicting no change gives 0.44. That supports a large change's direction, and not its size. The other quantities are unchecked. No measured shift was compared for Ge. No measured shift was compared for P.", "limits": "There is no silicon channel, gate metal or fixed charge, and the layer was put at the interface by hand. The potentials have no explicit long-range electrostatics. PET-MAD's energies favour large dipoles more than r²SCAN's do, so it probably exaggerates differences between layers. The slab's free faces can set its gap. The melt's height is fixed by an assumed volume for each oxide, which the added thickness mostly repeats.", "note": "This is one small glass. Its step scatters from glass to glass by 0.6 to 1.2 V, depending on the layer, so only the mean of many is a prediction. A state's shares are as the DFT code divides it among the atoms, and another division would give other shares.", "zero_of_the_shifts": "The blank only adds HfO₂ to HfO₂, which should shift nothing, yet its vacuum step lies 0.26 ± 0.05 V from that of the stack with no layer, for an unknown cause. So the zero of these shifts is unsure by about that much, and those from the blank were mostly more negative than the measured ones. This layer's mean shift is negative from the blank and positive from the stack with no layer, so the calculation doesn't show which way it moves a threshold.", "threshold_shift_of_all_cells_V": {"mean": -0.185, "standard_error": 0.107, "cells": 119, "mean_from_the_stack_with_no_layer": 0.08}, "r2SCAN": {"vacuum_step_hafnia_less_silica_eV": 0.334, "slab_gap_eV": 4.521, "highest_filled_state_shares": {"Si": 0.0, "O": 0.94, "Hf": 0.06, "Ge": 0.0, "P": 0.0}, "lowest_empty_state_shares": {"Si": 0.0, "O": 0.46, "Hf": 0.53, "Ge": 0.01, "P": 0.0}, "threshold_shift_V": -0.73, "largest_force_left_eV_per_angstrom": 0.08, "dopants": {"Ge": {"effective_coordination_number": 3.96, "oxygen_bond_angstrom": 1.752, "share_of_its_oxygens_on_Si": 0.12, "share_of_its_oxygens_on_Hf": 0.62}, "P": {"effective_coordination_number": 3.89, "oxygen_bond_angstrom": 1.533, "share_of_its_oxygens_on_Si": 0.3, "share_of_its_oxygens_on_Hf": 0.43}}, "Si_O_Si_bridges": 44, "oxygens_on_one_Si": 8, "O_O_bonds": 0}, "structure_from_the_learned_potentials": {"cell_angstrom": [10.5, 10.5, 31.0], "elements": "Si O O Si Si Si Si O O Si Si O Si O O O O O O Si O O Si O O O O Si O Si O Si O O O O O O Si O O O Si O Si O Si Si O Si O Si Si O O Si O O O O O O O Si O Si O O O O O O O O O O Hf O O O O O O Hf Hf O Hf Hf Hf Hf O Hf O O Hf Hf Hf O O O O O O Hf Hf O O O O O O O Hf O O Hf O O O O O Hf O Hf O O O O O O O Hf O Hf O Hf Hf O O O Hf O Hf Hf O Ge P O O O P O P O O O O O P O O O O O O P O O P Ge O", "tags": "111001111100101010001101100110101000101010111000011100101001101101110101111211211211111112111211211121221121112122111221211122121221121121112211111111111111111111111111111", "positions_angstrom": [[0.037, 2.222, 12.254], [3.948, 4.296, 10.987], [3.793, 8.21, 12.152], [3.596, 3.694, 6.692], [5.059, 10.08, 8.512], [8.444, 6.379, 13.04], [3.273, 7.34, 13.407], [10.267, 3.312, 11.098], [9.52, 1.28, 18.233], [0.704, 9.439, 10.708], [6.963, 6.134, 8.279], [6.933, 4.547, 8.57], [9.203, 9.974, 12.441], [4.485, 0.013, 5.301], [6.008, 4.694, 12.409], [4.47, 0.942, 7.816], [2.064, 10.238, 10.513], [0.477, 1.61, 7.959], [4.698, 9.013, 7.364], [1.615, 8.083, 7.151], [3.864, 5.832, 13.275], [10.077, 5.606, 9.455], [4.222, 6.594, 6.645], [1.345, 5.392, 11.355], [7.743, 3.702, 10.932], [10.227, 4.294, 7.301], [6.672, 10.283, 8.678], [4.528, 9.444, 11.433], [0.533, 4.593, 15.507], [5.058, 1.201, 6.298], [9.829, 6.707, 12.342], [3.952, 9.093, 5.9], [10.142, 10.296, 9.791], [4.401, 7.62, 5.364], [2.312, 8.982, 5.942], [0.42, 6.954, 7.078], [1.679, 7.23, 13.188], [8.428, 6.353, 7.577], [4.178, 3.223, 9.764], [5.656, 6.439, 7.387], [0.251, 9.537, 12.27], [4.059, 3.789, 8.24], [2.715, 1.004, 11.265], [3.199, 1.998, 10.111], [7.13, 3.228, 9.484], [4.502, 2.638, 5.848], [7.608, 0.792, 7.779], [0.862, 3.185, 7.776], [8.03, 2.126, 8.651], [7.201, 8.085, 10.993], [0.049, 3.109, 13.639], [0.488, 4.533, 10.299], [9.959, 5.845, 7.817], [2.048, 3.235, 6.676], [8.473, 9.087, 11.275], [10.395, 0.1, 8.213], [6.991, 7.246, 9.576], [1.39, 3.783, 9.203], [3.802, 5.15, 6.044], [4.339, 9.557, 9.822], [3.98, 0.349, 12.069], [8.996, 0.065, 7.35], [4.763, 4.117, 18.343], [4.401, 4.482, 12.553], [0.916, 9.347, 7.952], [0.847, 6.848, 11.866], [5.689, 2.615, 9.851], [6.084, 9.128, 11.502], [6.688, 1.162, 6.463], [0.955, 7.843, 10.563], [2.917, 7.122, 7.56], [7.266, 6.935, 12.123], [10.053, 9.165, 18.606], [6.532, 8.439, 21.574], [0.692, 8.687, 20.995], [6.738, 0.224, 25.699], [3.411, 6.108, 18.567], [8.68, 9.568, 13.927], [8.668, 6.0, 24.058], [1.394, 3.608, 21.166], [1.416, 2.018, 18.95], [9.932, 3.96, 23.317], [2.869, 2.356, 15.681], [6.507, 3.546, 19.61], [0.004, 3.58, 19.725], [7.135, 9.827, 18.595], [0.03, 0.349, 19.768], [5.346, 6.758, 21.075], [0.277, 2.32, 22.518], [5.266, 5.801, 24.568], [4.329, 7.704, 19.551], [5.55, 2.325, 22.808], [3.538, 7.601, 22.151], [3.579, 9.392, 24.526], [6.853, 10.335, 20.814], [10.32, 5.881, 22.735], [7.605, 7.579, 23.352], [3.552, 10.213, 21.596], [5.472, 1.354, 15.748], [8.361, 7.278, 18.897], [6.65, 4.802, 25.542], [3.746, 1.363, 18.009], [0.37, 7.501, 23.822], [5.498, 9.843, 24.508], [2.714, 8.581, 20.467], [9.17, 7.466, 21.878], [7.412, 2.667, 23.609], [6.443, 5.355, 20.307], [0.041, 6.434, 17.366], [6.171, 6.133, 22.838], [1.99, 2.464, 23.443], [10.194, 5.447, 20.624], [2.742, 0.535, 23.271], [6.064, 7.871, 24.678], [8.444, 3.667, 19.277], [5.505, 0.425, 17.609], [3.988, 2.489, 21.424], [6.384, 0.256, 22.891], [4.624, 4.087, 23.545], [2.094, 10.081, 19.217], [3.512, 6.532, 25.07], [2.991, 4.234, 22.17], [3.758, 5.322, 20.645], [10.21, 7.283, 19.738], [8.547, 9.258, 23.97], [9.891, 0.792, 23.413], [6.712, 2.019, 18.102], [8.903, 2.388, 25.648], [6.436, 8.726, 14.789], [1.839, 5.626, 23.036], [4.459, 1.278, 24.095], [8.455, 2.725, 17.47], [8.537, 8.856, 16.262], [8.18, 0.916, 24.529], [5.129, 0.274, 19.701], [10.168, 9.277, 22.712], [8.305, 4.043, 24.743], [9.763, 2.115, 20.77], [1.371, 0.838, 21.449], [6.601, 2.088, 21.015], [2.462, 7.659, 23.826], [1.457, 9.59, 23.574], [3.208, 1.131, 20.045], [2.006, 1.226, 17.004], [5.07, 4.181, 15.742], [8.412, 8.774, 18.035], [3.304, 8.685, 16.282], [8.311, 4.756, 13.124], [8.851, 3.27, 15.502], [2.289, 9.866, 16.207], [0.624, 5.109, 17.042], [0.394, 1.998, 15.886], [5.521, 4.753, 17.106], [7.101, 2.51, 13.131], [2.793, 7.558, 17.14], [4.148, 3.146, 13.435], [9.363, 1.103, 12.306], [5.047, 6.197, 17.19], [10.318, 3.181, 15.142], [8.409, 7.114, 14.501], [6.997, 4.499, 17.349], [2.054, 4.888, 17.538], [1.553, 1.669, 12.175], [3.529, 8.122, 14.82], [4.605, 9.259, 16.831], [7.88, 8.573, 14.877], [10.292, 3.971, 17.699], [1.778, 6.972, 19.514], [7.264, 3.783, 12.445], [4.48, 2.604, 15.098], [8.894, 10.172, 20.987]]}, "structure_after_r2SCAN": {"cell_angstrom": [10.5, 10.5, 31.0], "elements": "Si O O Si Si Si Si O O Si Si O Si O O O O O O Si O O Si O O O O Si O Si O Si O O O O O O Si O O O Si O Si O Si Si O Si O Si Si O O Si O O O O O O O Si O Si O O O O O O O O O O Hf O O O O O O Hf Hf O Hf Hf Hf Hf O Hf O O Hf Hf Hf O O O O O O Hf Hf O O O O O O O Hf O O Hf O O O O O Hf O Hf O O O O O O O Hf O Hf O Hf Hf O O O Hf O Hf Hf O Ge P O O O P O P O O O O O P O O O O O O P O O P Ge O", "tags": "111001111100101010001101100110101000101010111000011100101001101101110101111211211211111112111211211121221121112122111221211122121221121121112211111111111111111111111111111", "positions_angstrom": [[-0.056, 2.158, 12.124], [3.905, 4.295, 10.899], [3.764, 8.125, 12.05], [3.596, 3.694, 6.692], [5.059, 10.08, 8.512], [8.356, 6.339, 12.992], [3.204, 7.273, 13.303], [10.183, 3.243, 10.962], [9.295, 1.156, 17.999], [0.667, 9.403, 10.699], [6.963, 6.134, 8.279], [6.933, 4.547, 8.57], [9.117, 9.937, 12.348], [4.485, 0.013, 5.301], [5.914, 4.638, 12.41], [4.47, 0.942, 7.816], [2.047, 10.166, 10.506], [0.477, 1.61, 7.959], [4.698, 9.013, 7.364], [1.615, 8.083, 7.151], [3.749, 5.753, 13.193], [10.051, 5.596, 9.446], [4.222, 6.594, 6.645], [1.271, 5.336, 11.358], [7.686, 3.717, 10.924], [10.227, 4.294, 7.301], [6.672, 10.283, 8.678], [4.499, 9.405, 11.425], [0.311, 4.535, 15.322], [5.058, 1.201, 6.298], [9.743, 6.649, 12.288], [3.952, 9.093, 5.9], [10.138, 10.304, 9.783], [4.401, 7.62, 5.364], [2.312, 8.982, 5.942], [0.42, 6.954, 7.078], [1.607, 7.225, 13.11], [8.428, 6.353, 7.577], [4.158, 3.178, 9.74], [5.656, 6.439, 7.387], [0.175, 9.505, 12.249], [4.059, 3.789, 8.24], [2.678, 0.953, 11.249], [3.195, 1.941, 10.099], [7.11, 3.221, 9.475], [4.502, 2.638, 5.848], [7.608, 0.792, 7.779], [0.862, 3.185, 7.776], [8.03, 2.126, 8.651], [7.149, 8.06, 10.951], [-0.098, 3.066, 13.478], [0.44, 4.497, 10.274], [9.959, 5.845, 7.817], [2.048, 3.235, 6.676], [8.449, 9.024, 11.164], [10.395, 0.1, 8.213], [6.944, 7.247, 9.535], [1.39, 3.783, 9.203], [3.802, 5.15, 6.044], [4.333, 9.558, 9.812], [3.923, 0.29, 12.078], [8.996, 0.065, 7.35], [4.515, 3.981, 18.129], [4.303, 4.415, 12.481], [0.916, 9.347, 7.952], [0.759, 6.804, 11.823], [5.674, 2.584, 9.824], [6.064, 9.121, 11.488], [6.688, 1.162, 6.463], [0.873, 7.806, 10.525], [2.917, 7.122, 7.56], [7.193, 6.884, 12.049], [9.794, 9.04, 18.417], [6.278, 8.304, 21.357], [0.432, 8.578, 20.769], [6.473, 0.077, 25.48], [3.172, 5.965, 18.378], [8.512, 9.55, 13.796], [8.403, 5.853, 23.84], [1.14, 3.469, 20.95], [1.178, 1.912, 18.726], [9.667, 3.813, 23.099], [2.655, 2.207, 15.46], [6.27, 3.427, 19.398], [-0.229, 3.441, 19.502], [6.892, 9.71, 18.452], [-0.223, 0.218, 19.564], [5.094, 6.636, 20.863], [0.008, 2.18, 22.306], [5.001, 5.653, 24.35], [4.068, 7.571, 19.338], [5.28, 2.195, 22.606], [3.268, 7.462, 21.927], [3.314, 9.245, 24.308], [6.603, 10.214, 20.625], [10.055, 5.728, 22.526], [7.34, 7.431, 23.134], [3.281, 10.069, 21.37], [5.244, 1.175, 15.548], [8.115, 7.13, 18.661], [6.386, 4.655, 25.324], [3.512, 1.25, 17.805], [0.106, 7.354, 23.604], [5.233, 9.696, 24.29], [2.449, 8.452, 20.245], [8.913, 7.319, 21.658], [7.147, 2.52, 23.391], [6.193, 5.236, 20.087], [-0.19, 6.368, 17.148], [5.891, 5.996, 22.614], [1.725, 2.316, 23.225], [9.942, 5.304, 20.409], [2.478, 0.388, 23.053], [5.799, 7.724, 24.46], [8.201, 3.506, 19.059], [5.275, 0.312, 17.454], [3.724, 2.346, 21.219], [6.119, 0.109, 22.673], [4.359, 3.94, 23.327], [1.843, 9.963, 18.988], [3.247, 6.385, 24.852], [2.722, 4.091, 21.96], [3.512, 5.179, 20.434], [9.955, 7.143, 19.553], [8.282, 9.111, 23.752], [9.626, 0.645, 23.195], [6.483, 1.898, 17.886], [8.638, 2.24, 25.43], [6.249, 8.628, 14.507], [1.574, 5.479, 22.818], [4.194, 1.131, 23.877], [8.219, 2.595, 17.25], [8.236, 8.915, 16.114], [7.916, 0.769, 24.311], [4.873, 0.171, 19.516], [9.908, 9.131, 22.508], [8.04, 3.896, 24.525], [9.517, 1.98, 20.542], [1.116, 0.716, 21.224], [6.345, 1.978, 20.812], [2.197, 7.512, 23.608], [1.192, 9.443, 23.356], [2.954, 1.013, 19.839], [1.789, 1.103, 16.814], [4.856, 4.029, 15.541], [8.155, 8.658, 17.869], [3.131, 8.57, 16.143], [8.207, 4.727, 13.115], [8.647, 3.182, 15.293], [2.136, 9.756, 16.005], [0.377, 5.034, 16.859], [0.193, 1.931, 15.708], [5.279, 4.626, 16.904], [7.028, 2.445, 13.058], [2.553, 7.439, 16.948], [4.006, 3.025, 13.248], [9.259, 1.055, 12.167], [4.788, 6.06, 16.965], [10.12, 3.117, 14.974], [8.308, 7.107, 14.428], [6.754, 4.388, 17.151], [1.796, 4.771, 17.362], [1.465, 1.617, 12.087], [3.461, 8.037, 14.7], [4.424, 9.105, 16.738], [7.685, 8.547, 14.713], [10.018, 3.909, 17.493], [1.522, 6.832, 19.31], [7.179, 3.746, 12.429], [4.276, 2.448, 14.92], [8.64, 10.036, 20.783]]}, "run_times": ["melt and quench of 2 cells with the learned potential PET-MAD, 64 runs (171 atoms): 2,592 to 8,457 s each on 4 vCPUs (AMD EPYC, Intel Xeon).", "r²SCAN relaxation, 127 runs (171 atoms): 116 to 1,870 s each on 16 vCPUs (AMD EPYC, Intel Xeon).", "HSE06 single point, 4 runs (171 atoms): 499 to 594 s each on 16 vCPUs (AMD EPYC)."]}